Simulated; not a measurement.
{"formula": "Bi2Se3", "space_group": "Pnma", "property": "doping limits", "method": {"name": "r²SCAN+rVV10 supercells of the charged native defects, at one k-point, corrected for their size, and set against HSE06's band edges", "program": "VASP 6.6.1, with our DFT code for the band edges and the permittivity, and pydefect 0.10.1 for the correction", "known_error": "Where two crystals' limits differed by 0.75 eV or more, the one with the lower value had reached the higher measured carrier density in 26 of 26 p-type pairs, mostly against three oxides, and 36 of 47 n-type ones, and in wide gaps the limits can be too hopeful by 0.7 eV or more."}, "notes": ["The limits are from vacancies of Bi and Se; interstitial Bi and Se; the antisites Se on Bi and Bi on Se. Net charges are in brackets, with any spin. With its electrons paired, each is taken at its usual charges. Unpaired electrons are tried where one of those states has a level for them. A listed state needn't be the defect's stable one anywhere in the gap, and at a high charge may include carriers that the host traps beside it. The supercell has 60 atoms, and its images lie 11.5 Å apart. There, at one mean-value k-point, away from Γ, VASP relaxed 28 defect structures with PBEsol, and then, with r²SCAN+rVV10, each defect's best at each charge that it held. A relaxation stops, often at its first step in the second functional, once it is predicted to gain under 4 meV more in the first or 8 meV in the second, and that gain is counted. One that runs out of steps may have up to 50 meV left. The size correction (after Kumagai and Oba) uses a static permittivity of 19 to 109 by axis.", "A limit is the Fermi level at which the first of these native defects costs nothing, and says nothing of whether a dopant dissolves or is shallow.", "The remaining notes are on the crystal's structure and ground state.", "A real form can lie above another if it is made at high pressure or temperature. DFT can also misrank two forms, as r²SCAN puts rutile above anatase, and hcp Co above bcc.", "Without spin–orbit coupling, the gap in r²SCAN+rVV10 of a compound of Pb, Bi or Po can be far wider than the real one, as it is in PbTe and Bi₂Te₃.", "With spin–orbit coupling a gap in r²SCAN+rVV10 is usually too narrow, so it needn't be nearer the real one than the gap without."], "caution": "The crystal's structure or ground state is in some doubt; see the notes after the results.", "structure": {"cell": {"a": 11.963, "b": 4.121, "c": 11.541}, "sites": [["Bi", "4c", 0.0147, 0.25, 0.171], ["Bi", "4c", 0.3449, 0.25, 0.9614], ["Se", "4c", 0.0534, 0.25, 0.633], ["Se", "4c", 0.2161, 0.25, 0.3027], ["Se", "4c", 0.3745, 0.25, 0.5531]], "relaxed_in": "r²SCAN+rVV10", "starting_structure": "a measured one from the Crystallography Open Database"}, "values": {"host_band_gap_eV": 1.53, "p_type_limit_above_valence_band_eV": 0.27, "n_type_limit_below_conduction_band_eV": 0.08, "growth_for_these_limits": "the best for each doping"}, "ground_state": {"method": "r²SCAN+rVV10", "program": "our DFT code", "energy_above_hull_meV_per_atom": 11, "magnetic_order": "none"}, "notes_on_the_results": {"notes": ["Aligned by the mean electrostatic potential, HSE06's valence-band top lies 0.19 eV below r²SCAN+rVV10's, and its conduction-band bottom 0.08 eV above r²SCAN+rVV10's, whose gap is 1.26 eV with the supercell's settings. These values leave out spin–orbit coupling, which narrows the ground state's gap by 0.48 eV. The chemical potentials are bounded by the crystal's competing phases, calculated in our DFT code with r²SCAN+rVV10 at 0 K. Any lower form of its own formula is ignored.", "p-type limit: 0.27 eV, counted from the valence-band top into the gap. With the Fermi level there, the Se vacancy (2+) costs nothing. By HSE06's edges that is too near the edge to tell whether p-type doping is hindered. This is in the growth that favours p-type doping most, with chemical potentials, counted from the elements at 0 K, of −1.07 eV for Bi and 0.00 eV for Se, in equilibrium with elemental Se.", "In that growth, with the Fermi level at the valence-band top, the formation energies, in the order in which the donors would pin it, are −0.54 eV for the Se vacancy (2+), −0.55 eV for interstitial Bi (5+), −0.02 eV for interstitial Bi (3+) and 0.12 eV for Se on Bi (+). Around the Se vacancy (2+), its 3 nearest Bi (at first 2.85 Å away) move about 0.35 Å outwards, and its nearest Se (at first 3.46 Å away) moves about 0.15 Å inwards.", "n-type limit: 0.08 eV, counted from the conduction-band bottom into the gap. With the Fermi level there, the Bi vacancy (3−) costs nothing. By HSE06's edges that is too near the edge to tell whether n-type doping is hindered. This is in the growth that favours n-type doping most, with chemical potentials, counted from the elements at 0 K, of −0.05 eV for Bi and −0.68 eV for Se, in equilibrium with solid Bi₈Se₉ from the Materials Project.", "In that growth, with the Fermi level at the conduction-band bottom, the formation energies, in the order in which the acceptors would pin it, are −0.24 eV for the Bi vacancy (3−), 0.40 eV for the Se vacancy (2−), 0.39 eV for Bi on Se (−), 1.18 eV for the Bi vacancy (2−, spin 1/2), 1.24 eV for interstitial Se (2−), 0.95 eV for the Se vacancy (−, spin 1/2) and 1.93 eV for interstitial Se (−, spin 1/2). Around the Bi vacancy (3−), its 6 nearest Se (at first 2.80 to 3.17 Å away) move by up to 0.3 Å outwards and 0.3 Å inwards.", "Interstitial Bi (4+) is left out, since it doesn't hold that charge here, and takes electrons from the valence band or from distant atoms. Whether a defect holds a charge was tested only in PBEsol or r²SCAN, so a state that is left out might be held with the Fermi level between r²SCAN's band edge and HSE06's. A hole or an electron in a wide orbital that is made of a band's own states is taken to move with that band's edge from r²SCAN to HSE06. The formation energies above include that change, which is 0.19 eV for the Bi vacancy (2−, spin 1/2) and 0.08 eV for interstitial Se (−, spin 1/2).", "The remaining notes are on the crystal's structure and ground state.", "The crystal lies 11 meV per atom above another structure of this formula, a measured one (COD 9011965) in space group R-3m.", "The ground state's band edges weren't searched for again with spin–orbit coupling, so its gap with that may be too wide."]}, "run_times": {"this_property": ["Our DFT code, r²SCAN single point (20 atoms, 20 k-points): 21 s on 4 vCPUs (AMD EPYC).", "Our DFT code, r²SCAN single point (20 atoms, 84 k-points): 16 s on 16 vCPUs (AMD EPYC).", "Our DFT code, r²SCAN single point with band energies, 4 runs (20 atoms, 20 k-points): from 13 s (bands at 22 k-points) to 20 s (bands at 55 k-points) on 16 vCPUs (AMD EPYC), summing to 68 s.", "Our DFT code, r²SCAN single point with band energies (20 atoms, 32 k-points, bands at 4 k-points): 22 s on 4 vCPUs (AMD EPYC).", "Our DFT code, HSE06 single point with band energies (20 atoms, 32 k-points, bands at 5 k-points): 4.8 min on 32 vCPUs (AMD EPYC).", "Our DFT code, r²SCAN DFPT Γ-point phonons, permittivity and Born charges with their ground state (20 atoms, 40 k-points, further k-points of its own for the field's response): 4.8 min on 16 vCPUs (AMD EPYC).", "pydefect, finite-size charge corrections, 39 runs: 2 to 4 s each on 4 vCPUs, summing to 92 s.", "Its runs, timed or not, include those on the perfect crystal, and any on an element, but not those behind its hull of competing phases."]}}